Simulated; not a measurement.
{"formula": "Ga4SnS7", "space_group": "Pc", "property": "relaxed structure and ground state", "method": {"name": "MS2", "program": "VASP 6.6.1", "in_general": "The crystal is relaxed with density functional theory in VASP, a plane-wave PAW code, using MS2, a meta-GGA functional, with spin. DFT starts from a learned potential's guess (PET-MAD or PET-OMat) where that lies near the starting structure, and from the starting structure too where the guess goes far. A few collinear magnetic orders are tried wherever a moment survives, and the relaxation keeps the starting symmetry unless such an order lowers it. All this is at 0 K, for perfectly ordered crystals, without zero-point energy, spin–orbit coupling, a Hubbard U or long-range dispersion forces. VASP gives the energies, forces and stresses, and our own optimiser moves the atoms and the cell, with the stress corrected for the finite cutoff. In our tests, runs on one structure settled in states up to 0.17 eV per atom apart, and volumes were up to 8% too small."}, "structure": {"cell": {"a": 7.296, "b": 6.428, "c": 12.522, "beta": 106.23}, "sites": [["Ga", "2a", 0, 0.0587, 0], ["Ga", "2a", 0.2481, 0.426, 0.5068], ["Ga", "2a", 0.369, 0.2449, 0.2408], ["Ga", "2a", 0.5023, 0.071, 0.0019], ["Sn", "2a", 0.8438, 0.3669, 0.1945], ["S", "2a", 0.0899, 0.0635, 0.191], ["S", "2a", 0.2151, 0.2426, 0.9286], ["S", "2a", 0.3707, 0.4223, 0.6909], ["S", "2a", 0.4756, 0.263, 0.4348], ["S", "2a", 0.6024, 0.0571, 0.1929], ["S", "2a", 0.7321, 0.2585, 0.9573], ["S", "2a", 0.9615, 0.2711, 0.4348]], "relaxed_in": "MS2", "starting_structure": "a measured one from the Crystallography Open Database", "before_relaxation": {"space_group": "Pc", "cell": {"a": 7.269, "b": 6.361, "c": 12.408, "beta": 106.56}, "sites": [["Ga", "2a", 0, 0.0627, 0], ["Ga", "2a", 0.2514, 0.4225, 0.5097], ["Ga", "2a", 0.3738, 0.2488, 0.2437], ["Ga", "2a", 0.5075, 0.0757, 0.0021], ["Sn", "2a", 0.8498, 0.3801, 0.1976], ["S", "2a", 0.0915, 0.0692, 0.1931], ["S", "2a", 0.2169, 0.2449, 0.9285], ["S", "2a", 0.368, 0.4135, 0.6951], ["S", "2a", 0.4828, 0.2634, 0.4391], ["S", "2a", 0.6094, 0.0647, 0.1948], ["S", "2a", 0.7327, 0.2652, 0.9536], ["S", "2a", 0.9613, 0.2716, 0.4375]]}}, "values": {"volume_Å3_per_atom": 23.5, "density_g_per_cm3": 3.66, "formation_energy_eV_per_atom": -0.688, "band_gap_eV": 2.64, "least_direct_gap_eV": 2.85, "magnetic_order": "none"}, "measured": ["Measured at an unlisted temperature: a = 7.269 Å, b = 6.361 Å, c = 12.408 Å and β = 106.56° (Luo et al., Chemistry of Materials, 2014; COD 4001920). The relaxed volume is 2.5% larger. In the measured cell, the relaxed fractional coordinates put every atom within 0.09 Å of its measured place."], "notes_on_the_results": {"notes": ["Relaxed Ga₄SnS₇: space group Pc, 24 atoms in the primitive cell, 23.50 Å³ per atom, 3.66 g/cm³", "Neighbours: Ga1, Ga2, Ga3 and Ga4 have 4 S at 2.23 to 2.35 Å [GaS₄ tetrahedron, angles 102 to 119°]. Sn has 4 S at 2.65 to 2.95 Å [SnS₄, all to one side, with angles of 79 to 154°]. S1, S5, S6 and S7 have 2 Ga at 2.26 to 2.30 Å (102 to 107° apart) and 1 Sn at 2.65 to 2.95 Å. S2 and S4 have 3 Ga at 2.29 to 2.35 Å. S3 has 2 Ga at 2.23 Å (104° apart). The shortest Ga–Sn distance is 3.50 Å and Ga–Ga 3.52 Å.", "Formation energy: −0.688 eV per atom, from α-Ga (space group Cmce), white Sn (space group I4_1/amd; MS2 puts this form 43 meV per atom lower than grey Sn) and orthorhombic S₈ (space group Fddd).", "Magnetism: no moments survive from a start with parallel spins.", "Band gap (MS2): 2.64 eV, indirect, from the zone-boundary point k = (0.5, 0, 0) to Γ. The least direct gap is 2.85 eV, at Γ. Here k is in the reciprocal axes of the conventional cell."]}, "run_times": {"this_calculation": ["The learned potential PET-MAD, first guess at the structure, which DFT may not use (24 atoms): 11 s on 4 vCPUs (AMD EPYC).", "VASP, MS2 single point, 2 runs (24 atoms): 7.8 min (36 k-points) and 8.2 min (12 k-points, spin-polarised, light settings) on 16 vCPUs (AMD EPYC).", "The learned potential PET-OMat, finite-difference Hessian to precondition DFT's relaxation (24 atoms): 11 s on 4 vCPUs (AMD EPYC).", "VASP, MS2 relaxation (24 atoms, 12 k-points, 3 steps): 15 min on 16 vCPUs (Intel Xeon).", "VASP, MS2 single point with band energies (24 atoms, 24 k-points, bands at 96 k-points): 40 min on 16 vCPUs (Intel Xeon).", "Together these used 19 vCPU-hours."]}}